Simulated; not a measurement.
{"series": "The ions of VCpX, in the gas", "what_changes": "the ligand X", "about": "These values are gathered from the members' own records, and the series may have further members that aren't given here. A pair of members is compared in the methods that have both. The methods disagree on it if two put it in opposite orders, each by more than any stated margin, and it's otherwise too close to tell if one is within that margin. Signs are counted likewise. A percentage is null where the mean size is within the margin. Agreement between methods doesn't show that they're right.", "quantities": [{"quantity": "the vertical ionisation energy, in eV", "methods_and_checks": ["Single points in PySCF, in a triple-zeta basis with diffuse functions (quadruple zeta for CCSD(T)), on ωB97X-D3(BJ) structures, with a shared spin–orbit shift and, unless the value is vertical, zero-point energy. A member may never have been made. The check that follows covers only the members that are marked as within it. On 24 measured vertical ionisation energies of transition metals' compounds (d⁰ and d¹⁰ halides and oxides, metallocenes and two carbonyls), ωB97M-V is off by a mean of 0.22 eV (2.3%), which passes the limit of 5% that was set beforehand, as do its trends."], "members": [{"member": "VCp2 (X = Cp)", "note": "It's within the check.", "ωB97M-V": 6.73, "PBE0-D3(BJ)": 6.72, "r²SCAN-D4": 6.72, "B2GP-PLYP-D3(BJ)": 6.57}, {"member": "VCpF (X = F)", "ωB97M-V": 7.43, "PBE0-D3(BJ)": 7.41, "r²SCAN-D4": 7.41, "B2GP-PLYP-D3(BJ)": 7.36, "CCSD(T)": 7.47}, {"member": "VCp(OH) (X = OH, hydroxo)", "ωB97M-V": 7.05, "PBE0-D3(BJ)": 7.02, "r²SCAN-D4": 7.07, "B2GP-PLYP-D3(BJ)": 6.96, "CCSD(T)": 7.08}], "agreement": {"margin": 0.05, "all methods": {"on_each_member's_sign": {"agree": 3, "disagree": 0}, "on_each_pair's_order": {"agree": 3, "disagree": 0}}, "PBE0-D3(BJ) against ωB97M-V": {"on_each_member's_sign": {"agree": 3, "disagree": 0}, "on_each_pair's_order": {"agree": 3, "disagree": 0}, "mean_difference": -0.02, "mean_absolute_difference_as_percent_of_the_mean_size": 0.3, "mean_absolute_difference_in_changes_between_members_as_percent_of_their_mean_size": 2.9}, "r²SCAN-D4 against ωB97M-V": {"on_each_member's_sign": {"agree": 3, "disagree": 0}, "on_each_pair's_order": {"agree": 3, "disagree": 0}, "mean_difference": -0.00333, "mean_absolute_difference_as_percent_of_the_mean_size": 0.2, "mean_absolute_difference_in_changes_between_members_as_percent_of_their_mean_size": 5.7}, "B2GP-PLYP-D3(BJ) against ωB97M-V": {"on_each_member's_sign": {"agree": 3, "disagree": 0}, "on_each_pair's_order": {"agree": 3, "disagree": 0}, "mean_difference": -0.107, "mean_absolute_difference_as_percent_of_the_mean_size": 1.5, "mean_absolute_difference_in_changes_between_members_as_percent_of_their_mean_size": 12.9}, "CCSD(T) against ωB97M-V": {"on_each_member's_sign": {"agree": 2, "disagree": 0}, "on_each_pair's_order": {"agree": 1, "disagree": 0}, "mean_difference": 0.035, "mean_absolute_difference_as_percent_of_the_mean_size": 0.5, "mean_absolute_difference_in_changes_between_members_as_percent_of_their_mean_size": 2.6}}}, {"quantity": "the adiabatic ionisation energy, in eV", "methods_and_checks": ["Single points in PySCF, in a triple-zeta basis with diffuse functions (quadruple zeta for CCSD(T)), on ωB97X-D3(BJ) structures, with a shared spin–orbit shift and, unless the value is vertical, zero-point energy. A member may never have been made. Each ion has the lowest form that any start reached. Other isomers weren't searched for, and may lie lower. The check that follows covers only the members that are marked as within it. On 23 measured adiabatic ionisation energies of transition metals' compounds (small oxides, carbonyls, Cp compounds and three monofluorides), ωB97M-V is off by a mean of 0.22 eV (2.9%), which passes the limit of 5% that was set beforehand, as do its trends."], "members": [{"member": "VCp2 (X = Cp)", "note": "It's within the check.", "ωB97M-V": 6.7, "PBE0-D3(BJ)": 6.63, "r²SCAN-D4": 6.58, "B2GP-PLYP-D3(BJ)": 6.54}, {"member": "VCpF (X = F)", "ωB97M-V": 7.27, "PBE0-D3(BJ)": 7.23, "r²SCAN-D4": 7.24, "B2GP-PLYP-D3(BJ)": 7.21, "CCSD(T)": 7.29}, {"member": "VCp(OH) (X = OH, hydroxo)", "ωB97M-V": 6.91, "PBE0-D3(BJ)": 6.87, "r²SCAN-D4": 6.92, "B2GP-PLYP-D3(BJ)": 6.84, "CCSD(T)": 6.94}], "agreement": {"margin": 0.05, "all methods": {"on_each_member's_sign": {"agree": 3, "disagree": 0}, "on_each_pair's_order": {"agree": 3, "disagree": 0}}, "PBE0-D3(BJ) against ωB97M-V": {"on_each_member's_sign": {"agree": 3, "disagree": 0}, "on_each_pair's_order": {"agree": 3, "disagree": 0}, "mean_difference": -0.05, "mean_absolute_difference_as_percent_of_the_mean_size": 0.7, "mean_absolute_difference_in_changes_between_members_as_percent_of_their_mean_size": 5.3}, "r²SCAN-D4 against ωB97M-V": {"on_each_member's_sign": {"agree": 3, "disagree": 0}, "on_each_pair's_order": {"agree": 3, "disagree": 0}, "mean_difference": -0.0467, "mean_absolute_difference_as_percent_of_the_mean_size": 0.8, "mean_absolute_difference_in_changes_between_members_as_percent_of_their_mean_size": 22.8}, "B2GP-PLYP-D3(BJ) against ωB97M-V": {"on_each_member's_sign": {"agree": 3, "disagree": 0}, "on_each_pair's_order": {"agree": 3, "disagree": 0}, "mean_difference": -0.0967, "mean_absolute_difference_as_percent_of_the_mean_size": 1.4, "mean_absolute_difference_in_changes_between_members_as_percent_of_their_mean_size": 17.5}, "CCSD(T) against ωB97M-V": {"on_each_member's_sign": {"agree": 2, "disagree": 0}, "on_each_pair's_order": {"agree": 1, "disagree": 0}, "mean_difference": 0.025, "mean_absolute_difference_as_percent_of_the_mean_size": 0.4, "mean_absolute_difference_in_changes_between_members_as_percent_of_their_mean_size": 2.8}}}, {"quantity": "the adiabatic electron affinity, in eV", "methods_and_checks": ["Single points in PySCF, in a triple-zeta basis with diffuse functions (quadruple zeta for CCSD(T)), on ωB97X-D3(BJ) structures, with a shared spin–orbit shift and, unless the value is vertical, zero-point energy. A member may never have been made. Each ion has the lowest form that any start reached. Other isomers weren't searched for, and may lie lower. The check that follows covers only the members that are marked as within it. On 36 measured adiabatic electron affinities of transition metals' compounds (mostly oxides and carbonyls, with only two halides), ωB97M-V is off by a mean of 0.20 eV (9.8%), which passes the limit of 12% that was set beforehand, as do its trends."], "members": [{"member": "VCp2 (X = Cp)", "note": "The lowest form found of VCp2⁻ doesn't hold its electron in ωB97M-V."}, {"member": "VCpF (X = F)", "note": "In ωB97M-V the anion lies above the neutral and a free electron, so it's at best metastable. The methods disagree on the spin of VCpF⁻: the triplet is lower in ωB97M-V, by up to 0.11 eV. The relaxed VCpF⁻ is taken as the quintet in every method.", "ωB97M-V": -0.12, "PBE0-D3(BJ)": -0.03, "r²SCAN-D4": 0.06, "B2GP-PLYP-D3(BJ)": -0.13, "CCSD(T)": -0.08}, {"member": "VCp(OH) (X = OH, hydroxo)", "note": "In ωB97M-V the anion lies above the neutral and a free electron, so it's at best metastable.", "ωB97M-V": -0.3, "PBE0-D3(BJ)": -0.18, "r²SCAN-D4": -0.08, "B2GP-PLYP-D3(BJ)": -0.31, "CCSD(T)": -0.25}], "agreement": {"margin": 0.05, "all methods": {"on_each_member's_sign": {"agree": 1, "disagree": 1}, "on_each_pair's_order": {"agree": 1, "disagree": 0}}, "PBE0-D3(BJ) against ωB97M-V": {"on_each_member's_sign": {"agree": 1, "disagree": 0, "too_close_to_tell": 1}, "on_each_pair's_order": {"agree": 1, "disagree": 0}, "mean_difference": 0.105, "mean_absolute_difference_as_percent_of_the_mean_size": 50.0, "mean_absolute_difference_in_changes_between_members_as_percent_of_their_mean_size": 16.7}, "r²SCAN-D4 against ωB97M-V": {"on_each_member's_sign": {"agree": 1, "disagree": 1}, "on_each_pair's_order": {"agree": 1, "disagree": 0}, "mean_difference": 0.2, "mean_absolute_difference_as_percent_of_the_mean_size": 95.2, "mean_absolute_difference_in_changes_between_members_as_percent_of_their_mean_size": 22.2}, "B2GP-PLYP-D3(BJ) against ωB97M-V": {"on_each_member's_sign": {"agree": 2, "disagree": 0}, "on_each_pair's_order": {"agree": 1, "disagree": 0}, "mean_difference": -0.01, "mean_absolute_difference_as_percent_of_the_mean_size": 4.8, "mean_absolute_difference_in_changes_between_members_as_percent_of_their_mean_size": 0.0}, "CCSD(T) against ωB97M-V": {"on_each_member's_sign": {"agree": 2, "disagree": 0}, "on_each_pair's_order": {"agree": 1, "disagree": 0}, "mean_difference": 0.045, "mean_absolute_difference_as_percent_of_the_mean_size": 21.4, "mean_absolute_difference_in_changes_between_members_as_percent_of_their_mean_size": 5.6}}}, {"quantity": "the peak of the total cross section for ionisation by electrons, in Å²", "methods_and_checks": ["The binary-encounter-Bethe (BEB) model, on PySCF's Hartree–Fock orbitals with its threshold moved to DFT's ionisation energy, or on G₀W₀'s levels from ωB97X-D3(BJ). Both have core potentials beyond Ne. On 1 measured peak cross section of a transition metal's compound, BEB on Hartree–Fock's levels is off by 0.30 Å² (2.0%), but that is too few to judge."], "members": [{"member": "VCp2 (X = Cp)", "BEB on Hartree–Fock's levels": 25.7, "BEB on G₀W₀'s levels": 29.1}, {"member": "VCpF (X = F)", "BEB on Hartree–Fock's levels": 14.5, "BEB on G₀W₀'s levels": 16.7}, {"member": "VCp(OH) (X = OH, hydroxo)", "BEB on Hartree–Fock's levels": 16.0, "BEB on G₀W₀'s levels": 18.6}], "agreement": {"BEB on G₀W₀'s levels against BEB on Hartree–Fock's levels": {"on_each_member's_sign": {"agree": 3, "disagree": 0}, "on_each_pair's_order": {"agree": 3, "disagree": 0}, "mean_difference": 2.73, "mean_absolute_difference_as_percent_of_the_mean_size": 14.6, "mean_absolute_difference_in_changes_between_members_as_percent_of_their_mean_size": 10.7}}}, {"quantity": "the mean static electronic polarisability, in Å³", "methods_and_checks": ["ωB97M-V without its VV10 term, in PySCF, with all electrons in x2c-TZVPPall and diffuse functions. The polarisability is the electronic part alone, from the dipole in small static fields. The check that follows covers only the members that are marked as within it. On 16 measured polarisabilities (of hydrides, halides, three metallocenes and OsO4), ωB97M-V is off by a mean of 0.31 Å³ (3.6%), which passes the limit of 6% that was set beforehand, as do its trends."], "members": [{"member": "VCp2 (X = Cp)", "ωB97M-V": 19.0}, {"member": "VCpF (X = F)", "ωB97M-V": 11.7}, {"member": "VCp(OH) (X = OH, hydroxo)", "ωB97M-V": 12.7}]}]}